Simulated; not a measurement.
{"formula": "Ag6InSb", "space_group": "Pmm2", "property": "electric field gradients and quadrupole couplings", "method": {"name": "r²SCAN", "program": "dft", "known_error": "In our tests on 74 crystals, 83 quadrupole couplings of various elements lay typically 10% from the measured ones, and within 25% four times in five, though small ones can be far off."}, "notes": ["The gradients are for atoms at rest. Vzz is the tensor's principal value of largest size. A coupling is the size of eQVzz/h, for the isotope's tabulated quadrupole moment Q (Stone, IAEA, INDC(NDS)-0833, 2021). A site's number counts its element's sites in the structure's order.", "Spin–orbit coupling is left out, which can move the gradients at and beside In and Sb. In our tests it moved some heavy elements' by next to nothing, and Bi's in Bi₂Se₃ by over half."], "caution": "Some of these results are doubtful; see the notes after them.", "values": {"sites": {"Ag1": {"Vzz_1e21_V_per_m2": -1.12, "asymmetry": 0.02}, "Ag2": {"Vzz_1e21_V_per_m2": -0.44, "asymmetry": 0.53}, "Ag3": {"Vzz_1e21_V_per_m2": 1.48, "asymmetry": 0.63}, "Ag4": {"Vzz_1e21_V_per_m2": -1.38, "asymmetry": 0.23}, "In": {"Vzz_1e21_V_per_m2": 1.13, "asymmetry": 0.64, "isotope": "115In", "quadrupole_coupling_size_MHz": 21.0, "highest_NQR_line_MHz": 3.39}, "Sb": {"Vzz_1e21_V_per_m2": -5.41, "asymmetry": 0.04, "Vzz_axis": "along a", "isotope": "121Sb", "quadrupole_coupling_size_MHz": 71.1, "highest_NQR_line_MHz": 21.3}}}, "structure": {"cell": {"a": 4.779, "b": 6.038, "c": 5.237}, "sites": [["Ag", "1a", 0, 0, 0], ["Ag", "1d", 0.5, 0.5, 0.3464], ["Ag", "2g", 0, 0.2548, 0.5191], ["Ag", "2h", 0.5, 0.2553, 0.8425], ["In", "1b", 0, 0.5, 0.011], ["Sb", "1c", 0.5, 0, 0.3476]], "relaxed_in": "r²SCAN", "starting_structure": "a calculated one, made by putting other elements into a structure from the Materials Project or the Crystallography Open Database and relaxing it with the learned potential PET-OMat"}, "ground_state": {"method": "r²SCAN", "program": "dft", "energy_above_hull_meV_per_atom": 59, "magnetic_order": "none"}, "notes_on_the_results": {"notes": ["By Löwdin's projections, Sb's p orbital along the axis of Vzz holds 1.34 electrons, and the two across it 1.28 each on average. These counts move charge from anions to cations, so they compare only between sites with like neighbours, and to about 0.03 electron. In our tests an imbalance of under 0.2 electron followed the gradient poorly.", "At Ag1, Ag2, Ag3, Ag4 and In, a coarser mesh of k-points may change the gradient by up to a quarter, or by 0.04 × 10²¹ V/m² where it is small."]}, "run_times": {"this_property": ["r²SCAN single point with electric field gradients, 2 runs (8 atoms): 21 s (1,260 k-points) and 40 s (2,640 k-points) on 16 vCPUs (AMD EPYC).", "r²SCAN single point (8 atoms, 560 k-points): 67 s on 4 vCPUs (AMD EPYC).", "Together these used 21 vCPU-minutes."]}}